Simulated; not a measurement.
{"formula": "Tl2HfSnTe4", "space_group": "P2/m", "property": "refractive index and optical absorption", "method": {"name": "r²SCAN with spin–orbit coupling, by independent particles, with the shift that would give HSE06's gap without the coupling, and without excitons, local fields or phonons", "program": "dft"}, "notes": ["Optical spectrum by independent particles, in the DFT code with r²SCAN and spin–orbit coupling, on the structure that r²SCAN+rVV10 relaxed, without excitons, local fields or phonons. Each transition is smeared by 0.1 eV, which limits how well an onset is placed."], "caution": "Some of these results are doubtful; see the notes after them.", "values": {"refractive_index_at_589_nm": null, "onset_of_direct_absorption_at_1_per_μm_eV": null}, "structure": {"cell": {"a": 7.664, "b": 4.291, "c": 8.242, "beta": 106.51}, "sites": [["Tl", "1a", 0, 0, 0], ["Tl", "1e", 0.5, 0.5, 0], ["Hf", "1f", 0, 0.5, 0.5], ["Sn", "1g", 0.5, 0, 0.5], ["Te", "2m", 0.2192, 0, 0.7048], ["Te", "2n", 0.2415, 0.5, 0.2878]], "relaxed_in": "r²SCAN+rVV10", "starting_structure": "a calculated one from the Alexandria database"}, "ground_state": {"method": "r²SCAN+rVV10", "program": "dft", "energy_above_hull_meV_per_atom": 6, "magnetic_order": "none"}, "notes_on_the_results": {"notes": ["Since the unshifted direct gap with the coupling is so narrow, none of the figures in these notes is given as a value.", "Every transition is moved up by 0.23 eV, which without the coupling would make the least direct gap 0.29 eV, as in HSE06. The coupling narrows r²SCAN's least direct gap by 0.02 eV, to 0.04 eV, which the shift makes 0.27 eV. It narrows r²SCAN's band gap by 0.02 eV, and the same change turns the 0.29 eV in HSE06 into 0.27 eV.", "Averaged over polarisations, absorption reaches 1 per μm (10⁴ cm⁻¹) at 0.27 eV, which is at the band gap of 0.27 eV, and 10 per μm at 1.45 eV. At 589 nm (2.10 eV) it is 40 per μm.", "Some polarisation reaches 1 per μm at 0.27 eV, and at 0.54 eV all of them do, a spread of 0.27 eV. The first polarisation lies at 9° from a and the last at 15° from c, 49° apart. In between, the strongest absorption falls back to 1.6 per μm, at 0.48 eV.", "Up to 7 eV, the mean ε₂, smoothed by 0.1 eV, has a peak of 23 at 2.9 eV.", "With the ions held, the mean permittivity is 19.84 in the static limit, for a long-wave index of 4.45 and a birefringence of 0.823. At 589 nm the mean refractive index is 4.49 (4.32 at 4° from a, 4.20 along b and 5.03 nearly perpendicular to the ab plane), with a birefringence of 0.827. That photon's energy lies above the direct gap, so the index there is the real part of a complex one, and can change fast with the wavelength. The mean index doesn't rise from 656 nm to 486, where it is 4.84 and 4.48, so it has no Abbe number.", "Sunlight (AM1.5G) offers 69.0 mA/cm² above the band gap of 0.27 eV, of which a film 500 nm thick on a mirror, with no reflection at its front, absorbs 62.1. With only the radiative loss of a perfect absorber with that gap, the film's efficiency would be 3.4%.", "Without the coupling, by the same functional and shift, absorption would reach 1 per μm at 0.57 eV, which is 0.28 eV above its band gap of 0.29 eV; the spread between polarisations would be 0.33 eV; at 589 nm the absorption would be 33 per μm and the index 4.36; the film's efficiency would be 3.6%.", "The shift exceeds the unshifted direct gap with the coupling, so the strength of the absorption near the edge is uncertain. With the coupling the unshifted direct gap is under 0.15 eV. In this sum one k-point at so narrow a gap stands for its whole cell of the mesh, or is missed, so the absorption near the edge and the permittivity can be out several times over.", "The remaining notes are on the crystal's structure and ground state.", "In r²SCAN+rVV10, a gap as narrow as this crystal's is often half the real one, or less.", "Spin–orbit coupling takes the ground state's density of states at the Fermi level from 0.00 to 0.02 per eV per atom."], "on_the_method": {"known_error": "Our tests don't cover a spectrum that fails its checks."}}, "run_times": {"this_property": ["r²SCAN single point, 2 runs (8 atoms): 6 s (36 k-points) and 16 s (144 k-points) on 4 vCPUs (Intel Xeon).", "r²SCAN single point (8 atoms, 336 k-points): 13 s on 16 vCPUs (Intel Xeon).", "r²SCAN single point with band energies (8 atoms, 168 k-points, bands at 255 k-points): 22 s on 16 vCPUs (Intel Xeon).", "r²SCAN single point with band energies, 2 runs (8 atoms, 168 k-points): 36 s (bands at 15 k-points) and 56 s (bands at 46 k-points) on 4 vCPUs (Intel Xeon).", "HSE06 single point with band energies, 2 runs (8 atoms, 72 k-points): 66 s (bands at 6 k-points) and 90 s (bands at 5 k-points) on 16 vCPUs (Intel Xeon).", "r²SCAN+SOC single point with band energies (8 atoms, 120 k-points, with a search for the band edges over many further k-points): 22 s on 16 vCPUs (Intel Xeon).", "r²SCAN+SOC ground state and band symmetries (8 atoms, 128 k-points): 1.9 min on 16 vCPUs (Intel Xeon).", "r²SCAN+SOC single point with independent-particle optics (8 atoms, 150 k-points, 1,200-point k-mesh for the optics, 232 bands): 12 min on 16 vCPUs (Intel Xeon).", "r²SCAN single point with independent-particle optics (8 atoms, 150 k-points, 1,200-point k-mesh for the optics, 116 bands): 34 s on 16 vCPUs (AMD EPYC).", "r²SCAN single point with independent-particle optics (8 atoms, 240 k-points, 120-point k-mesh for the optics, 116 bands, k·p interpolation between the k-points): 2.5 min on 4 vCPUs (Intel Xeon).", "Together these used 5.0 vCPU-hours."]}}